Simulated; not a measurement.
{"material": "amorphous SiO₂/largely crystalline HfO₂ with an oxide layer of 50% Ce and 50% Ti", "family": "dipole layers between amorphous silica and largely crystalline hafnia", "design": {"dopant": "Ti", "codopant": "Ce", "share": 50}, "added_cations_1e14_per_cm2": {"Ce": 3.63, "Ti": 3.63}, "method": "Learned potentials made this structure. NEP89 quenched the two films, and PET-MAD relaxed them, and then, with every mass set to 25 u, melted the middle of the stack at 5000 K, held it at 3200 K for 4.5 ps, cooled it to 1400 K in 9 ps and then to 100 K, and relaxed it. r²SCAN at 500 eV (PAW, Γ point, dipole correction) then relaxed it for up to 12 steps, towards 0.12 eV/Å. Atoms tagged 0 stayed where the potentials put them, and those tagged 2 moved as one body. The undoped stacks' and crystalline oxides' values were calculated beforehand in the DFT code, with the same PAW files. A threshold shift is the vacuum step of a blank, which is the same stack with a layer of HfO₂, less this stack's.", "check_against_measurements": "This method missed its check: for six elements, differences between mean shifts were 0.32 V off, where 0.25 was allowed and predicting no change gives 0.44. That supports a large change's direction, and not its size. The other quantities are unchecked. No measured shift was compared for Ce. Measured with Ti alone, in other stacks: about +0.25 V for 1 nm of its oxide (Maeng et al., Applied Physics Letters 96, 082905, 2010).", "limits": "There is no silicon channel, gate metal or fixed charge, and the layer was put at the interface by hand. The potentials have no explicit long-range electrostatics. PET-MAD's energies favour large dipoles more than r²SCAN's do, so it probably exaggerates differences between layers. The slab's free faces can set its gap. The melt's height is fixed by an assumed volume for each oxide, which the added thickness mostly repeats.", "note": "This is one small glass. Its step scatters from glass to glass by 0.6 to 1.2 V, depending on the layer, so only the mean of many is a prediction. A state's shares are as the DFT code divides it among the atoms, and another division would give other shares.", "zero_of_the_shifts": "The blank only adds HfO₂ to HfO₂, which should shift nothing, yet its vacuum step lies 0.26 ± 0.05 V from that of the stack with no layer, for an unknown cause. So the zero of these shifts is unsure by about that much, and those from the blank were mostly more negative than the measured ones.", "threshold_shift_of_all_cells_V": {"mean": -0.348, "standard_error": 0.055, "cells": 124, "mean_from_the_stack_with_no_layer": -0.085}, "left_out_of_the_mean_because": "the gap was under 0.2 eV", "r2SCAN": {"vacuum_step_hafnia_less_silica_eV": 0.085, "slab_gap_eV": 0.15, "highest_filled_state_shares": {"O": 0.95, "Si": 0.0, "Hf": 0.04, "Ti": 0.0, "Ce": 0.0}, "lowest_empty_state_shares": {"O": 0.03, "Si": 0.0, "Hf": 0.0, "Ti": 0.0, "Ce": 0.97}, "threshold_shift_V": -1.051, "largest_force_left_eV_per_angstrom": 0.161, "dopants": {"Ce": {"effective_coordination_number": 5.4, "oxygen_bond_angstrom": 2.27, "share_of_its_oxygens_on_Si": 0.48, "share_of_its_oxygens_on_Hf": 0.48}, "Ti": {"effective_coordination_number": 4.01, "oxygen_bond_angstrom": 1.824, "share_of_its_oxygens_on_Si": 0.38, "share_of_its_oxygens_on_Hf": 0.31}}, "Si_O_Si_bridges": 40, "oxygens_on_one_Si": 16, "O_O_bonds": 0}, "structure_from_the_learned_potentials": {"cell_angstrom": [10.5, 10.5, 29.0], "elements": "O Si Si Si O O O Si O O O O O O O Si O O Si Si O O Si O O Si O O Si O Si O Si O Si O O O Si O O O O O Si Si O O O Si O O O O Si O O Si O O O O O Si O Si O Si Si Si O O O O Hf O O O Hf Hf O Hf O Hf Hf O O Hf O O O O Hf O O O O Hf Hf O O O Hf O O Hf O O O O Hf O Hf Hf O O Hf Hf Hf O O O O O O O O O Hf O O Hf Hf Hf Hf O O O O Hf O O O O O O O Ti O O Ti Ce O O O O O O Ti O O Ce Ti O O Ce Ce O", "tags": "000101011001010100111011011100010111100000010000100101010111101011000101121212111112222212121112122222221121222112121211212212111121221211222111111111111111111111111111", "positions_angstrom": [[7.743, 0.365, 5.44], [9.655, 6.299, 8.058], [7.18, 1.645, 6.315], [8.889, 6.429, 11.057], [1.966, 5.513, 5.642], [2.795, 3.964, 9.61], [10.245, 7.582, 7.273], [2.749, 9.759, 10.128], [3.831, 0.518, 10.239], [6.762, 8.245, 5.245], [7.498, 1.3, 7.893], [9.506, 0.274, 10.216], [8.402, 5.485, 7.408], [4.946, 0.806, 15.314], [0.429, 5.288, 7.98], [3.419, 7.023, 15.594], [3.124, 0.401, 6.666], [3.268, 7.054, 7.404], [4.229, 1.572, 16.548], [2.543, 3.965, 11.203], [7.308, 6.911, 10.893], [9.973, 4.476, 5.688], [5.875, 6.145, 10.8], [3.272, 6.571, 14.033], [5.882, 6.712, 7.233], [4.333, 5.709, 13.174], [7.485, 0.186, 12.311], [7.073, 10.091, 10.012], [1.796, 0.036, 7.536], [5.55, 1.588, 6.115], [4.544, 6.226, 7.991], [1.416, 0.053, 10.764], [3.195, 3.532, 8.082], [9.445, 6.718, 9.575], [10.246, 3.655, 11.471], [0.106, 2.624, 10.25], [9.768, 7.432, 15.024], [1.057, 1.199, 8.43], [6.973, 10.341, 8.442], [4.412, 6.795, 5.106], [4.245, 4.676, 7.608], [9.366, 8.758, 5.254], [4.045, 2.17, 8.191], [2.617, 2.429, 11.744], [7.913, 9.271, 5.834], [8.308, 4.665, 6.011], [7.144, 5.593, 5.207], [2.264, 9.379, 8.582], [1.091, 4.56, 11.589], [2.872, 6.86, 5.826], [5.365, 10.351, 8.084], [4.907, 6.477, 9.553], [7.734, 9.245, 7.483], [3.544, 8.638, 10.943], [6.051, 6.814, 5.621], [5.214, 2.129, 11.684], [7.751, 3.126, 5.985], [8.072, 0.604, 10.882], [3.886, 0.206, 12.789], [10.028, 2.653, 12.712], [7.208, 2.885, 13.439], [1.903, 3.441, 7.07], [9.586, 7.37, 12.146], [0.908, 4.65, 6.548], [3.603, 4.809, 12.058], [3.812, 1.356, 11.635], [0.64, 10.018, 6.565], [0.274, 8.526, 6.074], [4.538, 0.976, 7.233], [0.412, 1.06, 9.931], [1.712, 7.989, 5.436], [7.819, 2.179, 10.65], [3.76, 3.084, 16.205], [2.16, 5.768, 22.073], [9.911, 2.555, 19.825], [10.133, 2.273, 21.866], [5.885, 9.353, 17.862], [2.161, 9.269, 22.076], [4.894, 2.378, 19.727], [7.134, 5.728, 19.773], [7.149, 2.454, 16.295], [10.373, 5.685, 19.546], [0.977, 9.552, 18.433], [3.626, 9.267, 23.473], [6.291, 0.524, 22.371], [7.406, 2.276, 22.074], [4.878, 5.774, 21.889], [6.291, 7.522, 22.372], [5.022, 4.249, 18.257], [4.921, 0.521, 23.846], [1.846, 5.689, 18.442], [7.737, 4.024, 23.89], [9.819, 8.81, 19.669], [6.173, 3.923, 20.334], [0.786, 3.974, 20.254], [7.403, 9.274, 22.076], [2.904, 0.636, 16.851], [3.626, 2.267, 23.473], [8.883, 2.273, 23.454], [10.175, 7.523, 23.821], [7.735, 0.525, 23.889], [10.132, 5.772, 21.866], [3.625, 5.768, 23.471], [4.878, 9.273, 21.89], [3.592, 0.358, 19.737], [1.905, 0.868, 18.728], [2.478, 7.517, 23.89], [3.004, 2.757, 19.045], [2.478, 4.018, 23.889], [4.922, 7.519, 23.846], [1.046, 0.518, 22.354], [8.31, 4.687, 15.658], [1.83, 7.716, 18.199], [1.046, 4.018, 22.351], [0.591, 0.793, 20.264], [2.478, 0.517, 23.894], [9.136, 3.12, 16.834], [8.883, 5.772, 23.454], [3.155, 4.315, 17.763], [3.567, 8.121, 18.922], [10.177, 4.019, 23.822], [8.754, 7.077, 19.99], [10.174, 0.522, 23.822], [4.922, 4.021, 23.848], [7.54, 10.209, 16.196], [4.879, 2.274, 21.89], [6.166, 0.657, 20.059], [0.389, 2.262, 18.027], [4.945, 9.212, 19.695], [6.112, 7.516, 20.243], [2.161, 2.266, 22.076], [8.939, 6.428, 16.58], [1.046, 7.519, 22.352], [8.882, 9.272, 23.454], [7.149, 0.595, 18.067], [7.405, 5.773, 22.074], [0.92, 7.46, 20.213], [8.789, 4.416, 19.927], [7.736, 7.522, 23.888], [6.291, 4.023, 22.372], [10.131, 9.272, 21.866], [7.304, 5.732, 17.823], [8.495, 10.022, 18.995], [3.972, 5.812, 16.479], [9.037, 4.78, 11.339], [6.162, 4.593, 10.885], [5.238, 1.568, 17.843], [10.229, 8.381, 13.61], [8.336, 2.228, 18.508], [7.088, 7.323, 15.948], [10.463, 1.32, 13.901], [2.859, 9.998, 14.732], [9.66, 10.183, 13.691], [6.146, 9.286, 13.989], [1.667, 1.178, 14.32], [5.37, 4.957, 14.124], [5.18, 6.756, 12.177], [1.483, 8.793, 13.678], [6.709, 3.102, 11.757], [10.131, 7.396, 17.98], [2.081, 7.696, 16.183], [5.499, 9.198, 12.041], [6.209, 8.808, 16.01], [4.402, 8.332, 15.606], [9.955, 4.86, 17.549], [6.113, 4.607, 16.173], [7.226, 1.032, 14.517], [9.576, 1.867, 15.35]]}, "structure_after_r2SCAN": {"cell_angstrom": [10.5, 10.5, 29.0], "elements": "O Si Si Si O O O Si O O O O O O O Si O O Si Si O O Si O O Si O O Si O Si O Si O Si O O O Si O O O O O Si Si O O O Si O O O O Si O O Si O O O O O Si O Si O Si Si Si O O O O Hf O O O Hf Hf O Hf O Hf Hf O O Hf O O O O Hf O O O O Hf Hf O O O Hf O O Hf O O O O Hf O Hf Hf O O Hf Hf Hf O O O O O O O O O Hf O O Hf Hf Hf Hf O O O O Hf O O O O O O O Ti O O Ti Ce O O O O O O Ti O O Ce Ti O O Ce Ce O", "tags": "000101011001010100111011011100010111100000010000100101010111101011000101121212111112222212121112122222221121222112121211212212111121221211222111111111111111111111111111", "positions_angstrom": [[7.743, 0.365, 5.44], [9.655, 6.299, 8.058], [7.18, 1.645, 6.315], [8.808, 6.366, 11.03], [1.966, 5.513, 5.642], [2.745, 3.953, 9.593], [10.245, 7.582, 7.273], [2.688, 9.78, 10.134], [3.814, 0.508, 10.344], [6.762, 8.245, 5.245], [7.498, 1.3, 7.893], [9.436, 0.26, 10.283], [8.402, 5.485, 7.408], [4.528, 0.866, 15.359], [0.429, 5.288, 7.98], [3.048, 7.007, 15.584], [3.124, 0.401, 6.666], [3.268, 7.054, 7.404], [3.924, 1.584, 16.693], [2.43, 3.98, 11.174], [7.226, 6.803, 10.877], [9.973, 4.476, 5.688], [5.773, 6.095, 10.825], [3.077, 6.644, 13.983], [5.882, 6.712, 7.233], [4.145, 5.761, 13.155], [7.342, 0.097, 12.355], [7.036, 10.015, 10.0], [1.796, 0.036, 7.536], [5.55, 1.588, 6.115], [4.544, 6.226, 7.991], [1.361, 0.065, 10.741], [3.195, 3.532, 8.082], [9.408, 6.708, 9.573], [10.124, 3.604, 11.435], [-0.008, 2.608, 10.19], [9.488, 7.394, 15.034], [1.057, 1.199, 8.43], [6.973, 10.341, 8.442], [4.412, 6.795, 5.106], [4.245, 4.676, 7.608], [9.366, 8.758, 5.254], [4.045, 2.17, 8.191], [2.557, 2.46, 11.751], [7.913, 9.271, 5.834], [8.308, 4.665, 6.011], [7.144, 5.593, 5.207], [2.264, 9.379, 8.582], [0.957, 4.521, 11.546], [2.872, 6.86, 5.826], [5.365, 10.351, 8.084], [4.858, 6.489, 9.556], [7.734, 9.245, 7.483], [3.441, 8.621, 10.942], [6.051, 6.814, 5.621], [5.141, 1.923, 12.065], [7.751, 3.126, 5.985], [7.969, 0.524, 10.939], [3.548, 0.127, 12.848], [9.902, 2.586, 12.659], [7.215, 2.909, 13.376], [1.903, 3.441, 7.07], [9.486, 7.282, 12.15], [0.908, 4.65, 6.548], [3.43, 4.9, 12.006], [3.68, 1.325, 11.766], [0.64, 10.018, 6.565], [0.274, 8.526, 6.074], [4.538, 0.976, 7.233], [0.33, 1.048, 9.911], [1.712, 7.989, 5.436], [7.623, 2.074, 10.645], [3.624, 3.156, 16.459], [1.627, 5.414, 22.139], [9.359, 2.223, 19.875], [9.6, 1.919, 21.932], [5.544, 9.057, 17.964], [1.628, 8.915, 22.142], [4.331, 1.892, 19.914], [6.49, 5.34, 19.718], [6.636, 2.589, 16.132], [9.851, 5.388, 19.601], [0.569, 9.37, 18.456], [3.093, 8.913, 23.539], [5.758, 0.17, 22.437], [6.873, 1.922, 22.14], [4.345, 5.42, 21.955], [5.758, 7.168, 22.437], [4.796, 4.84, 18.444], [4.388, 0.167, 23.912], [1.393, 5.498, 18.489], [7.203, 3.67, 23.956], [9.319, 8.462, 19.796], [5.608, 3.497, 20.356], [0.221, 3.645, 20.291], [6.87, 8.92, 22.142], [2.576, 0.66, 16.922], [3.093, 1.913, 23.539], [8.35, 1.918, 23.52], [9.642, 7.169, 23.886], [7.202, 0.171, 23.955], [9.598, 5.418, 21.932], [3.092, 5.414, 23.537], [4.345, 8.919, 21.956], [3.114, 0.125, 19.756], [1.397, 0.675, 18.754], [1.945, 7.163, 23.955], [2.702, 2.669, 19.035], [1.945, 3.664, 23.955], [4.388, 7.165, 23.912], [0.513, 0.164, 22.42], [7.986, 4.628, 15.621], [1.336, 7.524, 18.202], [0.513, 3.663, 22.417], [0.193, 0.57, 20.327], [1.945, 0.163, 23.96], [8.69, 3.017, 16.866], [8.35, 5.417, 23.519], [2.961, 4.396, 17.996], [3.108, 7.864, 18.898], [9.643, 3.665, 23.888], [8.245, 6.805, 20.032], [9.64, 0.168, 23.888], [4.388, 3.667, 23.913], [7.045, 10.223, 16.287], [4.346, 1.92, 21.956], [5.678, 0.231, 20.172], [-0.147, 1.998, 18.082], [4.486, 8.838, 19.783], [5.582, 7.178, 20.287], [1.628, 1.912, 22.141], [8.632, 6.303, 16.551], [0.512, 7.165, 22.417], [8.349, 8.918, 23.52], [6.751, 0.283, 18.301], [6.872, 5.419, 22.14], [0.428, 7.186, 20.263], [8.24, 4.116, 19.872], [7.203, 7.168, 23.954], [5.758, 3.669, 22.438], [9.598, 8.918, 21.932], [7.073, 5.625, 17.815], [8.205, 9.988, 19.287], [3.53, 5.734, 16.405], [8.92, 4.72, 11.273], [5.937, 4.523, 10.927], [4.961, 1.451, 17.954], [10.037, 8.31, 13.634], [7.804, 2.023, 18.408], [6.763, 7.249, 15.943], [10.124, 1.278, 13.946], [2.543, 10.035, 14.834], [9.48, 10.091, 13.701], [5.748, 9.292, 14.011], [1.303, 1.213, 14.468], [5.124, 4.952, 14.107], [5.082, 6.77, 12.184], [1.295, 8.723, 13.748], [6.567, 3.033, 11.773], [9.682, 7.236, 18.026], [1.694, 7.625, 16.188], [5.294, 9.215, 12.077], [5.864, 8.73, 16.098], [4.043, 8.316, 15.696], [9.588, 4.691, 17.554], [5.762, 4.717, 16.214], [6.736, 1.151, 14.57], [9.077, 1.795, 15.323]]}, "run_times": ["melt and quench of 2 cells with the learned potential PET-MAD, 64 runs (168 atoms): 2,435 to 5,540 s each on 4 vCPUs (AMD EPYC, Intel Xeon).", "r²SCAN relaxation, 128 runs (168 atoms): 388 to 6,854 s each on 16 vCPUs (AMD EPYC, Intel Xeon).", "HSE06 single point, 3 runs (168 atoms): 588 to 840 s each on 16 vCPUs (AMD EPYC)."]}